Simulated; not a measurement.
{"formula": "SnGe3", "space_group": "P-4m2", "property": "vacancy", "of": {"defect": "Ge vacancy", "site": ["Ge", "2g", 0, 0.5, 0.2675], "charge": 0}, "method": {"name": "r²SCAN supercell, relaxed in a fixed cell", "program": "dft", "known_error": "In 25 pure metals the vacancy's energy was 0.3 eV from the measured one on average and up to 1.1 eV off; no alloy or metallic compound was checked, and of magnetic compounds only two oxides, whose O vacancies were 0.3 and 0.9 eV too high."}, "notes": ["It is in a supercell of 48 atoms that repeats every 11.1 Å.", "Its cell was run without spin, so no moment was looked for. The defect shifts the Fermi level of so small a cell, so the energy can lie 0.5 eV above a lone defect's.", "An element's sites are numbered in the order in which the structure lists them.", "The values leave out spin–orbit coupling.", "The remaining notes are on the crystal's structure and ground state.", "r²SCAN puts grey tin, the reference for Sn, about 0.1 eV per atom too far below white tin, the metal (against the real difference in Mehl et al., arXiv:2010.07168). So a metal's formation energy can be about 0.1 eV too high for each Sn atom, as our fit to measured intermetallics also finds, with a wide scatter. That changes its energy above the hull only where elemental Sn is a competing phase."], "caution": "Some of these results are doubtful; see the notes after them.", "values": {"formation_energy_with_its_atom_put_in_its_element_eV": 2.01, "the_same_with_no_atom_moved_eV": 2.64, "element_as": "Ge (space group Fd-3m)", "change_of_net_moment_muB": null}, "structure": {"cell": {"a": 4.17, "c": 5.929}, "sites": [["Sn", "1a", 0, 0, 0], ["Ge", "1c", 0.5, 0.5, 0.5], ["Ge", "2g", 0, 0.5, 0.2675]], "relaxed_in": "r²SCAN", "starting_structure": "an ordered model of a disordered alloy, made by putting other elements into a structure from the Materials Project or the Crystallography Open Database and relaxing it with the learned potential PET-OMat"}, "ground_state": {"method": "r²SCAN", "program": "dft", "energy_above_hull_meV_per_atom": 48, "magnetic_order": "none"}, "notes_on_the_results": {"notes": ["Of the sites that DFT relaxed, the cheapest is Ge2.", "Relaxing moves the nearest atoms: 2 Ge by 0.15 Å inwards on average; 2 Sn by 0.23 to 0.94 Å inwards. The distances that shorten by 0.4 Å or more, to under 3.6 Å, are 1 Sn–Sn from 4.17 to 3.18 Å and 2 Ge–Sn from 4.18 to 3.24 Å.", "The final run's finer k-points lowered the vacancy's energy by 0.09 eV, which is included. A learned potential (PET-OMat) gave DFT its first guesses, and found no other low minimum by pushing the atoms around this vacancy. From the undistorted crystal, DFT reached the same energy. Also relaxed: Ge1, 0.52 eV higher (its largest move is Ge's 0.44 Å and its shortest new contact is Ge–Ge at 3.30 Å). That comparison is only on the relaxation's coarser k-points.", "The crystal lies above a mixture that has elemental Ge, so Ge's chemical potential in it may be above the element's, which would raise the energy by as much.", "The remaining notes are on the crystal's structure and ground state.", "The ground state's bands, in r²SCAN, touch or overlap only slightly, and that functional can close a real gap."]}, "run_times": {"this_property": ["The learned potential PET-OMat, relaxations of a supercell with a vacancy (47 atoms, 2 defect positions): 29 s on 16 vCPUs (Intel Xeon).", "r²SCAN relaxation in a fixed cell, 3 runs (12 k-points): from 46 s (48 atoms, 5 steps) to 93 s (47 atoms, 9 steps) on 16 vCPUs (AMD EPYC), summing to 3.2 min.", "r²SCAN relaxation in a fixed cell, 2 runs (47 atoms, 12 k-points): 4.3 min (6 steps) and 6.8 min (10 steps) on 4 vCPUs.", "r²SCAN single point, 4 runs: from 11 s (4 atoms, 144 k-points) to 4.5 min (47 atoms, 12 k-points) on 4 vCPUs, summing to 6.8 min.", "r²SCAN single point (47 atoms, 140 k-points): 3.7 min on 16 vCPUs (AMD EPYC).", "Together these used 3.2 vCPU-hours.", "Its runs, timed or not, include those on the perfect crystal, but not any shared ones behind its element's energy."]}}